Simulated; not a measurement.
{"formula": "AgSc2S4", "space_group": "Fd-3m", "property": "Bader charges", "method": {"name": "r²SCAN, with Bader's analysis of the density", "program": "our DFT code", "known_error": "In our tests on over 100 crystals, our DFT code's and VASP's mean charges of an element differed by 0.01 e in the median, and by about 0.3 e at most, in perchlorates, where our DFT code's match a calculation with all the electrons."}, "notes": ["A Bader charge is not an oxidation state: in a salt it's usually smaller, and in an alloy it also counts how the atoms share the space.", "Our own script averages the atoms' charges, and gives any maximum of the density on a bond between two like atoms of a non-metal or metalloid to those atoms.", "Electrons between the atoms, as in an electride, count as an atom's unless the density has a maximum there."], "structure": {"origin_choice": 2, "cell": {"a": 10.68}, "sites": [["Ag", "8a", 0.125, 0.125, 0.125], ["Sc", "16d", 0.5, 0.5, 0.5], ["S", "32e", 0.2594, 0.2594, 0.2594]], "relaxed_in": "r²SCAN", "starting_structure": "a calculated one from the Alexandria database"}, "values": {"mean_charges_e": {"Ag": 0.56, "Sc": 1.87, "S": -1.07}, "mean_basin_volumes_Å3": {"Ag": 21.4, "Sc": 10.1, "S": 27.7}}, "ground_state": {"method": "r²SCAN", "program": "our DFT code", "energy_above_hull_meV_per_atom": 75, "magnetic_order": "none"}, "run_times": {"this_property": ["Our DFT code, r²SCAN single point with Bader charges (14 atoms, 7×7×7 k-mesh): 19 s on 4 vCPUs (AMD EPYC)."]}}